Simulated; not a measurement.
{"formula": "V3W2Ru", "space_group": "P4/mmm", "property": "orbital make-up of the electronic states", "method": {"name": "r²SCAN, with Löwdin's projections of the states", "program": "our DFT code", "known_error": "In our tests on 61 crystals, our DFT code and VASP agreed within 0.05 eV on a centre and 1 point on a share nine times in ten, but another choice of orbitals often changes a share by 10 to 60% of itself, and typically moves a centre by 0.1 eV, or by 0.3 for an early metal's d and 0.7 for a metal's p."}, "notes": ["Our DFT code projects the states on free atoms' orbitals, made orthogonal by Löwdin's method, and our own script averages over energy, so counts and shares are approximate.", "A shell's centre is the mean energy of the middle 80% of its filled states, over all its element's atoms, and its marks are the means around their 10% and 90% points. Its count includes its share of the bonds, so a formally empty shell has one too.", "Energies are from the Fermi level, and states are counted down to −12 eV, or −17 for V 3d and W 5d. A shell may have gaps between its marks, so its centre is a mean and needn't be a level. Weight in a distant band can pull a mark far out, and the centre too.", "Densities of states are of both spins, and are converged to about 5%, except beside narrow peaks and in dips. Those at the Fermi level are averaged over about 0.1 eV, so beside a steep edge they take in its tail.", "The rest of the states lies in shells that aren't named, such as most elements' outer s, or in no orbital, as between the atoms. Most metals' empty p shells aren't projected on, so their neighbours' counts and shares take in part of that weight.", "These states are calculated without spin–orbit coupling, which would split W 5d."], "values": {"filled_shells": {"V 3d": {"electrons_per_atom": 3.9, "centre_eV": -2.17, "lower_mark_eV": -4.3, "upper_mark_eV": -0.7}, "W 5d": {"electrons_per_atom": 5.0, "centre_eV": -2.53, "lower_mark_eV": -4.5, "upper_mark_eV": -0.8}, "Ru 4d": {"electrons_per_atom": 7.3, "centre_eV": -3.36, "lower_mark_eV": -4.9, "upper_mark_eV": -1.6}}, "states_at_the_fermi_level_per_eV_per_atom": 0.53, "mean_states_per_eV_per_atom_in_ranges_from_the_fermi_level": {"−1.5 to 0 eV": 0.95, "−0.3 to 0 eV": 0.47, "0 to 0.3 eV": 0.62, "0 to 1.5 eV": 1.07}, "shares_at_the_fermi_level_percent": {"V 3d": 50, "W 5d": 25, "Ru 4d": 11, "the rest": 14}, "states_at_the_fermi_level_per_eV_per_atom_of_its_element": {"V 3d": 0.53, "W 5d": 0.4, "Ru 4d": 0.34}}, "structure": {"cell": {"a": 3.038, "c": 9.159}, "sites": [["V", "1a", 0, 0, 0], ["V", "2g", 0, 0, 0.336], ["W", "2h", 0.5, 0.5, 0.1687], ["Ru", "1d", 0.5, 0.5, 0.5]], "relaxed_in": "r²SCAN", "starting_structure": "a calculated one from the Alexandria database"}, "ground_state": {"method": "r²SCAN", "program": "our DFT code", "energy_above_hull_meV_per_atom": 36, "magnetic_order": "none"}, "notes_on_the_results": {"notes": ["Within 1.5 eV of the Fermi level the density of states, per eV and atom and averaged over about 0.1 eV, is highest (1.61) at +1.10 eV. Within 1.5 eV of the Fermi level it is lowest (0.45) at −0.20 eV."]}, "run_times": {"this_property": ["Our DFT code, r²SCAN single point with density of states (6 atoms, 576 k-points, 3,388-point k-mesh for the density of states): 27 s on 4 vCPUs (AMD EPYC)."]}}